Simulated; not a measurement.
{"formula": "La2Ag4Zn3", "space_group": "Fmmm", "property": "electric field gradients and quadrupole couplings", "method": {"name": "r²SCAN", "program": "dft", "known_error": "In our tests on 74 crystals, 83 quadrupole couplings of various elements lay typically 10% from the measured ones, and within 25% four times in five, though small ones can be far off."}, "notes": ["The gradients are for atoms at rest. Vzz is the tensor's principal value of largest size. A coupling is the size of eQVzz/h, for the isotope's tabulated quadrupole moment Q (Stone, IAEA, INDC(NDS)-0833, 2021). A site's number counts its element's sites in the structure's order."], "caution": "Some of these results are doubtful; see the notes after them.", "structure": {"cell": {"a": 5.393, "b": 9.509, "c": 14.382}, "sites": [["La", "8i", 0, 0, 0.3679], ["Ag", "16m", 0, 0.1673, 0.1687], ["Zn", "4a", 0, 0, 0], ["Zn", "8e", 0.25, 0.25, 0]], "relaxed_in": "r²SCAN", "starting_structure": "a calculated one from the Alexandria database"}, "values": {"sites": {"La": {"Vzz_1e21_V_per_m2": -2.32, "asymmetry": 0.7, "Vzz_axis": "along a", "isotope": "139La", "quadrupole_coupling_size_MHz": 11.5, "highest_NQR_line_MHz": 2.34}, "Ag": {"Vzz_1e21_V_per_m2": -4.59, "asymmetry": 0.41}, "Zn1": {"Vzz_1e21_V_per_m2": -2.27, "asymmetry": 0.4, "isotope": "67Zn", "quadrupole_coupling_size_MHz": 6.71, "highest_NQR_line_MHz": 1.95}, "Zn2": {"Vzz_1e21_V_per_m2": -2.69, "asymmetry": 0.65, "isotope": "67Zn", "quadrupole_coupling_size_MHz": 7.95, "highest_NQR_line_MHz": 2.23}}}, "ground_state": {"method": "r²SCAN", "program": "dft", "energy_above_hull_meV_per_atom": 19, "magnetic_order": "none"}, "notes_on_the_results": {"notes": ["At Ag, Zn1 and Zn2, a coarser mesh of k-points may change the gradient by up to a quarter, or by 0.04 × 10²¹ V/m² where it is small."]}, "run_times": {"this_property": ["r²SCAN single point with electric field gradients, 2 runs (9 atoms): 15 s (1,152 k-points) and 32 s (2,592 k-points) on 16 vCPUs (AMD EPYC)."]}}